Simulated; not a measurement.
{"formula": "BaAg2TiSe3S", "space_group": "P1", "property": "orbital make-up of the electronic states", "method": {"name": "r²SCAN+rVV10, with Löwdin's projections of the states", "program": "our DFT code", "known_error": "In our tests on 61 crystals, our DFT code and VASP agreed within 0.05 eV on a centre and 1 point on a share nine times in ten, but another choice of orbitals often changes a share by 10 to 60% of itself, and typically moves a centre by 0.1 eV, or by 0.3 for an early metal's d and 0.7 for a metal's p."}, "notes": ["Our DFT code projects the states on free atoms' orbitals, made orthogonal by Löwdin's method, and our own script averages over energy, so counts and shares are approximate.", "A shell's centre is the mean energy of the middle 80% of its filled states, over all its element's atoms, and its marks are the means around their 10% and 90% points. Its count includes its share of the bonds, so a formally empty shell has one too.", "Energies are from the valence-band top, and states are counted down to −12 eV, or −17 for Ba 5p, Ti 3d, Se 4p and S 3p. A shell may have gaps between its marks, so its centre is a mean and needn't be a level. Weight in a distant band can pull a mark far out, and the centre too.", "The shares of the highest filled and the lowest empty state are means over any states that are degenerate with them. Those within 0.3 eV can differ, since a flatter band nearby can outweigh that state.", "The rest of the states lies in shells that aren't named, such as most elements' outer s, or in no orbital, as between the atoms. Most metals' empty p shells aren't projected on, so their neighbours' counts and shares take in part of that weight.", "The empty d shell of Ba is projected on for the shares, and not for the counts.", "The d shell of Ba is wide enough to take in part of the neighbours' states, so its weight in the filled states can be too high.", "These states are calculated without spin–orbit coupling, which would split Ba 5p and Se 4p.", "The remaining notes are on the crystal's structure and ground state.", "r²SCAN+rVV10 puts Cu's and Ag's filled d levels too high, so such a compound's gap is typically 0.6 to 1.1 eV too narrow, and can close."], "caution": "The crystal's structure or ground state is in some doubt; see the notes after the results.", "values": {"filled_shells": {"Ag 4d": {"electrons_per_atom": 9.8, "centre_eV": -4.37, "lower_mark_eV": -5.4, "upper_mark_eV": -2.6}, "Ba 5p": {"electrons_per_atom": 6.0, "centre_eV": -13.58, "lower_mark_eV": -14.1, "upper_mark_eV": -12.8}, "Ti 3d": {"electrons_per_atom": 2.7, "centre_eV": -3.01, "lower_mark_eV": null, "upper_mark_eV": -1.6}, "Se 4p": {"electrons_per_atom": 4.9, "centre_eV": -3.03, "lower_mark_eV": -5.2, "upper_mark_eV": -1.5}, "S 3p": {"electrons_per_atom": 4.9, "centre_eV": -3.51, "lower_mark_eV": -5.4, "upper_mark_eV": -1.7}}, "shares_within_0.3_eV_of_the_valence_band_top_percent": {"Se 4p": 49, "Ag 4d": 21, "S 3p": 15, "Ti 3d": 7, "Ba 5d": 1, "the rest": 6}, "shares_within_0.3_eV_of_the_conduction_band_bottom_percent": {"Ti 3d": 74, "Se 4p": 6, "Ba 5d": 4, "S 3p": 3, "Ag 4d": 1, "the rest": 12}, "shares_of_the_highest_filled_state_percent": {"Se 4p": 51, "Ag 4d": 21, "S 3p": 16, "Ti 3d": 7, "the rest": 5}, "shares_of_the_lowest_empty_state_percent": {"Ti 3d": 82, "Ba 5d": 5, "S 3p": 2, "Ag 4d": 1, "Se 4p": 1, "the rest": 9}}, "structure": {"cell": {"a": 6.347, "b": 6.48, "c": 6.613, "alpha": 100.71, "beta": 117.88, "gamma": 108.89}, "sites": [["Ag", "1a", 0, 0, 0], ["Ag", "1a", -0.0016, 0.2617, 0.3967], ["Ba", "1a", 0.4506, 0.6721, 0.1869], ["Ti", "1a", 0.5043, 0.1994, 0.7083], ["Se", "1a", 0.0937, 0.8531, 0.358], ["Se", "1a", 0.5107, 0.1739, 0.0706], ["Se", "1a", 0.5063, 0.5663, 0.6892], ["S", "1a", 0.8647, 0.2025, 0.7171]], "relaxed_in": "r²SCAN+rVV10", "starting_structure": "a calculated one from the Open Quantum Materials Database"}, "ground_state": {"method": "r²SCAN+rVV10", "program": "our DFT code", "energy_above_hull_meV_per_atom": 47, "magnetic_order": "none"}, "notes_on_the_results": {"notes": ["Part of Ti 3d lies far down, among the s bands, which pull its lower mark down to −7.1 eV, so that isn't given as a value.", "The highest energy at which Ba 5p holds most of the states is −13.52 eV, with no empty range between that and the next filled states.", "The remaining notes are on the crystal's structure and ground state.", "The crystal's relaxation moved far from the starting structure."]}, "run_times": {"this_property": ["Our DFT code, r²SCAN+rVV10 single point with density of states, 2 runs (8 atoms, 180 k-points, 1,210-point k-mesh for the density of states): 87 to 91 s each on 16 vCPUs (AMD EPYC).", "Of these, the runs added for the analysis of the shells (methods run: r²SCAN+rVV10) used 24 vCPU-minutes.", "Of these, the runs added for the analysis of the band edges (methods run: r²SCAN+rVV10) used 23 vCPU-minutes.", "A calculation may also rest on runs that weren't added for it."]}}